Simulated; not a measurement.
{"property": "XPS core-level shifts at a defect", "host": "bixbyite Sc₂O₃", "formula": "Sc2O3", "space_group": "Ia-3", "defect": "N on a site of O next to a vacancy of O", "symbol": "N_O–v_O(+1)", "charge": 1, "series": ["Core-level shifts of N in bixbyite Sc₂O₃", "Core-level shifts of the host's atoms around a guest on a site of O next to a vacancy of O in bixbyite Sc₂O₃"], "method": "Every value is calculated by DFT, and not measured, in the plane-wave PAW program VASP 6.6.1. The cell has 160 sites, on a lattice from r²SCAN in our DFT code, with one mean-value k-point, a cutoff of 410 eV and the PAW files N, O and Sc_sv. The start is the lowest state of this charge in an earlier search of many sites, shapes and spins, in r²SCAN and HSE06. Its relaxation is in the meta-GGA r²SCAN, as a closed shell. That state's bonds, charges and core levels are used to choose at most three atoms, within 5.5 Å of the defect. On that structure, r²SCAN, the screened hybrid HSE06 and the GGA PBEsol give each one's binding energy as the difference of two total energies (ΔSCF), without and with a whole core hole. Its electron leaves the cell, the valence electrons relax, and the atoms and the other core electrons are held. The hole has no spin, and there is no spin–orbit coupling. Such an energy holds a constant of the PAW file, so only its shift is given, from a reference in the same supercell. Our own code aligns each cell with the perfect one by its far atoms' core levels, and takes out the potential of a charged defect's images, as Kumagai and Oba's point charges (Phys. Rev. B 89, 195205) in the crystal's calculated static permittivity. Bader charges are from critic2, with the smooth valence density summed in the whole density's basins, so they can differ from all-electron ones. The warm-ups start from neutral atoms' density, which in a charged cell draws a harmless warning from VASP's mixer (BRMIX).", "definitions": "A positive shift is to a higher binding energy. It's that between two peaks of one sample, with one Fermi level, in the limit of few defects. A defect that moves the Fermi level also moves all the peaks together, which isn't counted. A charged defect's own potential is counted, with no screening by free carriers or by a nearby defect of the other sign. The initial-state part is from the Kohn–Sham core level in the ground state, and the screening part is the rest, which is negative where the electrons screen the hole better than at the reference. The final state is the one that an SCF with a closed shell reached, and there are no satellites, widths or intensities. Few atoms lie beside a dilute defect, so a shift doesn't show that its peak could be seen. A small v is a vacancy.", "lab_check": "This method missed its lab check, whose mark was a mean miss of 25%. On 36 shifts of a host's atom with one or two known bonds changed, r²SCAN's mean miss was 0.63 eV, or 56% of the measured shifts' mean size (59% in HSE06 and 52% in PBEsol). Of the 34 that were measured at 0.3 eV or more, it gave 33 the right sign and 1 almost no shift, but it gave the smaller shift of Si–H in silicon the wrong sign. All are lines of O, C, Si, Ge or As, so no metal's line was checked, and none was measured at a lone defect in a bulk crystal. They are of the same bond at a surface, at an interface or in a film, where its strain, screening and charge differ. Our shift was too large in 13 of the 14 where our defect was charged (mostly O–H), and too small in 15 of the 22 where it was neutral. On 6 shifts between two forms of a guest, mostly in heavily doped or implanted samples, r²SCAN's mean miss was 2.55 eV (89%), with every sign right. Most of that miss is from two shifts in SiO₂ between forms of opposite charge, which it made about 2.5 times too large.", "known_error": "In our tests in r²SCAN, a cell about twice as large moved 35 shifts at 16 charged defects by a mean 0.02 eV (1.5% of their mean size) and at most 0.08, and 12 shifts at 6 neutral ones by a mean 0.04 eV (6%) and at most 0.15, at a deep defect in silicon. A cutoff of 600 eV with harder PAW files for the light elements moved 20 shifts by a mean 0.01 eV (0.7%). Like atoms' core levels in the perfect cells differ by up to 0.04 eV, and mostly by under 0.01, so a shift of under 0.1 eV means little. Searching 61 defects again, with three times the random moves, found a lower state at 7 of their 183 stable charges (4%).", "lines": [{"line": "N 1s", "atom": "N1", "which": "the defect's own N", "neighbours_in_r²SCAN": "4 Sc at 1.99 to 2.29 Å", "Bader_charge_in_r²SCAN_e": -1.76, "against": "the line of N_O(-1) in the same crystal", "shift_eV": {"r²SCAN": 0.81, "HSE06": 0.85, "PBEsol": 0.75}, "agreement_between_methods": "The three methods agree on the sign. They span 0.10 eV, or 12% of their mean size.", "parts_in_r²SCAN_eV": {"initial_state": 0.95, "screening": -0.14}, "alignment_and_images_included_in_r²SCAN_eV": 0.37, "reference_sites_in_r²SCAN": [{"neighbours": "4 Sc at 2.04 to 2.11 Å", "Bader_charge_e": -1.72}]}, {"line": "Sc 2p", "atom": "Sc2", "which": "the Sc whose bonds the defect changes most, or one of several such, which is on or near a site of its own, 2.0 Å from the nearest part of the defect", "neighbours_in_r²SCAN": "1 N at 1.99 Å and 4 O at 2.02 to 2.14 Å", "Bader_charge_in_r²SCAN_e": 1.93, "against": "the line of Sc on the same kind of site in the perfect crystal", "shift_eV": {"r²SCAN": -0.82, "HSE06": -0.91, "PBEsol": -0.76}, "shift_from_the_mean_line_of_all_its_sites_eV": {"r²SCAN": -0.85, "HSE06": -0.94, "PBEsol": -0.78}, "agreement_between_methods": "The three methods agree on the sign. They span 0.15 eV, or 18% of their mean size.", "parts_in_r²SCAN_eV": {"initial_state": -0.58, "screening": -0.24}, "alignment_and_images_included_in_r²SCAN_eV": 0.17, "reference_sites_in_r²SCAN": [{"share": 0.25, "neighbours": "6 O at 2.12 Å", "Bader_charge_e": 2.08, "shift_from_the_mean_eV": 0.07}, {"is_this_atom's": true, "share": 0.75, "neighbours": "6 O at 2.08 to 2.16 Å", "Bader_charge_e": 2.07, "shift_from_the_mean_eV": -0.02}]}, {"line": "O 1s", "atom": "O19", "which": "of the O at and around the defect, the one with the largest initial-state shift, which is on or near a site of its own, 4.3 Å from the nearest part of the defect", "neighbours_in_r²SCAN": "4 Sc at 1.97 to 2.21 Å", "Bader_charge_in_r²SCAN_e": -1.35, "against": "the line of O in the perfect crystal", "shift_eV": {"r²SCAN": 0.57, "HSE06": 0.59, "PBEsol": 0.56}, "agreement_between_methods": "The three methods agree on the sign. They span 0.03 eV, or 5% of their mean size.", "parts_in_r²SCAN_eV": {"initial_state": 0.54, "screening": 0.03}, "alignment_and_images_included_in_r²SCAN_eV": 0.15, "reference_sites_in_r²SCAN": [{"neighbours": "4 Sc at 2.08 to 2.16 Å", "Bader_charge_e": -1.38}]}], "structure_in_r²SCAN": {"shape": "One N lies on a 4-fold site of O, with 4 Sc at 1.99 to 2.29 Å. A 4-fold site of O is empty, 2.62 Å from the N.", "largest_force_eV_per_Å": 0.02, "triplet_above_the_closed_shell_at_this_structure_and_k_point_eV": 3.04, "nearest_and_most_shifted_atoms": {"columns": "atom, x, y and z (Å from the defect's middle), Bader charge (e), and initial-state shift (eV; N 1s, O 1s and Sc 2p) from its own site in the perfect crystal, or for one of the defect's own atoms from its reference", "rows": ["N1 -0.870 -0.980 0.007 -1.76 +0.95", "Sc2 -0.165 -0.192 -1.684 +1.93 -0.58", "Sc3 -0.051 -2.480 1.250 +2.04 -0.19", "Sc4 -2.474 -0.398 1.264 +2.04 -0.19", "Sc5 -2.142 -2.506 -1.141 +2.04 +0.06", "Sc6 -0.163 2.507 1.410 +2.03 +0.29", "Sc7 2.158 2.504 -1.247 +2.02 +0.11", "Sc8 2.571 0.170 1.445 +2.03 +0.28", "O9 1.354 1.088 -2.479 -1.41 +0.47", "O10 3.406 1.374 -0.059 -1.41 +0.54", "O11 1.245 1.419 2.502 -1.41 +0.51", "O12 1.306 3.562 0.332 -1.40 +0.44", "O13 -1.339 -1.576 2.708 -1.38 +0.10", "O14 -1.475 -1.276 -2.771 -1.36 +0.34", "O15 -3.681 -1.599 -0.101 -1.38 +0.10", "O16 -1.449 -3.806 0.353 -1.38 +0.14", "O17 3.968 0.982 2.606 -1.36 +0.48", "O18 3.610 3.353 -2.245 -1.36 +0.47", "O19 -1.035 3.816 2.591 -1.35 +0.54"]}, "references": {"N_O(-1)": "One N lies on a 4-fold site of O, with 4 Sc at 2.04 to 2.11 Å."}, "primitive_cell_Å": ["4.9169 4.9169 4.9169", "4.9169 -4.9169 -4.9169", "-4.9169 4.9169 -4.9169"], "supercell_matrix": [[1, 2, 1], [-2, -1, -1], [-1, 0, 1]], "nearest_image_Å": 13.9}, "run_times": ["r²SCAN relaxation in VASP, with core levels and a triplet's single point, 2 runs (159 to 160 atoms): 789 to 1,938 s each on 16 vCPUs (AMD EPYC, Intel Xeon).", "r²SCAN relaxation of the perfect cell in VASP, with core levels (160 atoms): 527 s on 16 vCPUs (AMD EPYC).", "r²SCAN single point in VASP, and its Bader charges in critic2, 3 runs (159 to 160 atoms): 238 to 254 s each on 16 vCPUs (AMD EPYC, Intel Xeon).", "r²SCAN single points without a core hole and with each, in VASP, from a semilocal warm-up, 4 runs (159 to 160 atoms): 602 to 2,399 s each on 16 vCPUs (AMD EPYC).", "HSE06 single point without a core hole, in VASP, from a semilocal warm-up, 3 runs (159 to 160 atoms): 1,832 to 2,474 s each on 16 vCPUs (AMD EPYC, Intel Xeon).", "HSE06 single point with a core hole, in VASP, from a semilocal warm-up, 7 runs (159 to 160 atoms): 1,684 to 2,953 s each on 16 vCPUs (AMD EPYC).", "PBEsol single points without a core hole and with each, in VASP, from a semilocal warm-up, 4 runs (159 to 160 atoms): 465 to 1,622 s each on 16 vCPUs (AMD EPYC).", "PBEsol single point without a core hole, in VASP, from a semilocal warm-up (160 atoms): 157 s on 16 vCPUs (AMD EPYC)."]}